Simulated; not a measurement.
{"formula": "Ti4CoGa3", "space_group": "P4/mmm", "property": "relaxed structure and formation energy", "method": {"name": "r²SCAN", "program": "dft", "known_error": "On magnetic metals in our tests, it missed measured formation enthalpies by 0.08 eV per atom and volumes by 2% on average. Its competing phases and elements may have used any of our builds. Put on one zero, their energies agreed within 0.13 meV per atom in nine of ten, but about one magnetic run in fifty ended in another state."}, "notes": ["A learned potential took the relaxation's first steps, and DFT finished it. No distortion of lower symmetry was looked for, except any that an order of spins or orbitals brings, so the crystal may be unstable against one.", "The hull is built from a list of measured and predicted phases of these elements, in the same method. Most of those were relaxed by a learned potential and then loosely by DFT, which in a few left the potential's cell as it was.", "In our tests the cohesive energies of 22 transition metals missed by 0.4 eV per atom on average, and a compound carries its elements' errors in proportion.", "The states at the Fermi level are averaged over about 0.1 eV.", "A label such as Ti1 counts that element's sites, in the structure's order.", "The formation energy is relative to ω-Ti (lower in r²SCAN than its usual form), ferromagnetic fcc Co (lower in r²SCAN than its usual form) and α-Ga.", "Our list of phases has no other structure of this formula, so none was compared.", "r²SCAN puts the magnetic metals Cr, Fe and Co too low in energy beside many of their compounds, so one that has been made can seem unstable, most of all where that element is among its competing phases. In our tests, the formation energies of CoSb, Co₂P, Zr₂Co, HfCo₂, FeGe, FeSi and Cr₃Si lay about 0.1 to 0.2 eV per atom above measured ones, but those of Pt's alloys with Cr or Fe (CrPt₃, FePt, FePt₃ and Fe₃Pt) lay about as far below.", "r²SCAN can give a metal moments that are too large, or that the real one lacks, and can choose the wrong order."], "caution": "Some of these results are doubtful; see the notes after them.", "values": {"formation_energy_eV_per_atom": -0.452, "energy_above_hull_meV_per_atom": 61, "cohesive_energy_eV_per_atom": 4.45, "band_gap_eV": 0.0, "states_at_fermi_level_per_eV_per_atom": 0.64, "unenhanced_sommerfeld_coefficient_mJ_per_K2_per_mol_of_atoms": 1.5, "density_g_per_cm3": 6.39, "volume_Å3_per_atom": 14.92, "magnetic_order": "antiferromagnetic", "kind_of_order_is_decided_in_this_method": false, "net_moment_μB_per_formula_unit": 0.0, "dimensions_of_bonding": 3, "is_polar": false, "nearest_neighbours_Å": {"Ti–Co": 2.56, "Ti–Ga": 2.78}, "neighbours": {"Ti1": "4 Co at 2.56 Å, 4 Ga at 2.80 Å and 5 Ti (4 at 2.83 and 1 at 3.21 Å)", "Ti2": "8 Ga (4 at 2.78 and 4 at 2.80 Å) and 4 Ti at 2.83 Å [cuboctahedron]", "Co": "8 Ti at 2.56 Å and 4 Co at 2.83 Å [cuboctahedron]", "Ga1": "8 Ti at 2.80 Å and 4 Ga at 2.83 Å [cuboctahedron]", "Ga2": "8 Ti (4 at 2.78 and 4 at 2.80 Å) and 4 Ga at 2.83 Å [cuboctahedron]"}, "shortest_distances_of_other_pairs_Å": {"Co–Ga": 3.57}, "lowest_mixture_of_other_formulas": [{"formula": "Ti5Ga3", "space_group": "I4/mcm", "share_of_atoms": 0.5, "formation_energy_eV_per_atom": -0.507, "structure_is_from": "the Materials Project"}, {"formula": "TiGa", "space_group": "P4/mmm", "share_of_atoms": 0.25, "formation_energy_eV_per_atom": -0.527, "structure_is_from": "the Materials Project"}, {"formula": "Co2TiGa", "space_group": "Fm-3m", "share_of_atoms": 0.25, "formation_energy_eV_per_atom": -0.509, "structure_is_from": "the Materials Project"}], "energy_above_that_mixture_meV_per_atom": 61}, "structure": {"cell": {"a": 2.827, "c": 14.941}, "sites": [["Ti", "2g", 0, 0, 0.1075], ["Ti", "2g", 0, 0, 0.3684], ["Co", "1c", 0.5, 0.5, 0], ["Ga", "1d", 0.5, 0.5, 0.5], ["Ga", "2h", 0.5, 0.5, 0.239]], "relaxed_in": "r²SCAN", "before_relaxation": {"source": "a calculated one from the Alexandria database", "space_group": "P4/mmm", "cell": {"a": 2.813, "c": 15.23}, "sites": [["Ti", "2g", 0, 0, 0.1076], ["Ti", "2g", 0, 0, 0.3703], ["Co", "1c", 0.5, 0.5, 0], ["Ga", "1d", 0.5, 0.5, 0.5], ["Ga", "2h", 0.5, 0.5, 0.2398]]}}, "notes_on_the_results": {"notes": ["The magnetic order is undecided, since the lowest states are too close to rank with confidence."]}, "run_times": {"relaxation_and_ground_state": ["The learned potential PET-OMat, first guess at the structure, which DFT may not use (8 atoms): 11 s on 4 vCPUs (AMD EPYC).", "r²SCAN single point, 11 runs: from 9 s (8 atoms, 324 k-points, light settings) to 40 s (8 atoms, 784 k-points, spin-polarised) on 4 vCPUs (AMD EPYC), summing to 4.0 min.", "r²SCAN single point, 8 runs (spin-polarised): from 16 s (16 atoms, 392 k-points) to 58 s (32 atoms, 128 k-points, light settings) on 16 vCPUs, summing to 4.7 min.", "r²SCAN relaxation, 2 runs (spin-polarised, 5 steps): 16 s (8 atoms, 507 k-points) and 32 s (16 atoms, 200 k-points) on 16 vCPUs (AMD EPYC).", "r²SCAN single point with band energies (16 atoms, 392 k-points, bands at 147 k-points, spin-polarised): 37 s on 16 vCPUs (AMD EPYC).", "Together these used 1.9 vCPU-hours."]}}